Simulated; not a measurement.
{"formula": "Mg2Ir2Sn", "space_group": "C2/c", "property": "electric field gradients and quadrupole couplings", "method": {"name": "r²SCAN", "program": "dft", "known_error": "These runs use's own PAW data, which differ from the ground state's."}, "notes": ["The gradients are for atoms at rest. Vzz is the tensor's principal value of largest size. A coupling is the size of eQVzz/h, for the isotope's tabulated quadrupole moment Q (Stone, IAEA, INDC(NDS)-0833, 2021).", "Spin–orbit coupling is left out, which can move the gradients at and beside Ir and Sn. In our tests it moved some heavy elements' by next to nothing, and Bi's in Bi₂Se₃ by over half."], "caution": "Some of these results are doubtful; see the notes after them.", "values": {"sites": {"Mg": {"Vzz_1e21_V_per_m2": 1.91, "asymmetry": 0.56, "isotope": "25Mg", "quadrupole_coupling_size_MHz": 9.18, "highest_NQR_line_MHz": 2.61}, "Ir": {"Vzz_1e21_V_per_m2": -20.4, "asymmetry": 0.26, "Vzz_axis": "towards a neighbouring Ir", "isotope": "191Ir", "quadrupole_coupling_size_MHz": 403, "highest_NQR_line_MHz": 203}, "Sn": {"Vzz_1e21_V_per_m2": -26.1, "asymmetry": 0.29}}}, "structure": {"cell": {"a": 9.941, "b": 5.124, "c": 7.718, "beta": 107.01}, "sites": [["Mg", "8f", 0.1523, 0.1587, 0.153], ["Ir", "8f", 0.1386, 0.3382, 0.5137], ["Sn", "4e", 0, 0.6509, 0.25]], "relaxed_in": "r²SCAN", "starting_structure": "a guess, made by putting other elements into a known structure and scaling its cell"}, "ground_state": {"method": "r²SCAN", "program": "dft", "energy_above_hull_meV_per_atom": 102, "magnetic_order": "none"}, "notes_on_the_results": {"notes": ["By Löwdin's projections in the DFT code, Ir's d orbitals hold 8.42 electrons, and dxy + dx²−y² − (dxz + dyz)/2 − dz² is +0.29, with z along the axis of Vzz. These counts move charge from anions to cations, so they compare only between sites with like neighbours, and to about 0.03 electron. A positive imbalance makes Vzz more positive, but uneven p orbitals, which aren't counted, often outweigh it.", "The gradient at Ir is less sure than the known error says.", "At Mg and Sn, a coarser mesh of k-points may change the gradient by up to a quarter, or by 0.04 × 10²¹ V/m² where it is small."]}, "run_times": {"this_property": ["r²SCAN single point with electric field gradients (10 atoms, 2,304 k-points): 2.1 min on 16 vCPUs (Intel Xeon).", "r²SCAN single point with electric field gradients on a coarser k-mesh as a check (10 atoms, 1,200 k-points): 2.5 min on 4 vCPUs (Intel Xeon).", "r²SCAN single point (10 atoms, 480 k-points): 15 s on 16 vCPUs (AMD EPYC).", "Together these used 48 vCPU-minutes."]}}